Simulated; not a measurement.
{"material": "Pt(111) on Si₃N₄(0001) (β-silicon nitride structure)", "family": "metal films on covalent crystals", "design": {"metal": "Pt(111)", "substrate": "Si3N4(0001)"}, "interface": "Pt(111) on Si₃N₄(0001) (β-silicon nitride structure)", "metal_structure": "fcc", "model": "A clean film on a clean face, at 0 K. It is strained to a common cell with at least six of its atoms to a layer, and never to a smaller one or a multiple of that, even where the two lattices match, so it usually meets the face at many different sites. The work of adhesion is the work to part them, or twice the metal's surface energy if that is less. The contact angle follows from it by the Young–Dupré equation.", "method": "r²SCAN+rVV10 with PAW at 450 eV, in the DFT code. The learned potential PET-MAD searched for the face's reconstruction and the film's placing, and DFT relaxed the lowest that it found, with the ceramic's lower half held and the film's outer layers rigid. There is no dipole correction. Each material's crystal and surface energy, and an insulator's band edges, were calculated once beforehand, and aren't among this design's timed runs.", "check_against_measurements": {"summary": "This method failed its check. The work of adhesion was compared with published wetting, mostly read at second hand. Nearly all is of liquid drops, whose works were divided by 0.78, the median ratio of the liquids' measured tensions to the calculated surface energies. On 27 pairs, changes were 0.65 J/m² off, where 0.45 was allowed and predicting none gives 0.61, and the values were 0.7 J/m² too high on average, perhaps because the measured faces were oxidised. Changes of metal on one crystal were 0.44 off, against 0.70, and changes of crystal 0.92, against 0.36. The angle was not scored, and the height and the barrier are unchecked. Only six of the listed crystals were compared, and no film of Sb, Bi or a compound.", "properties": {}}, "known_limit": "The work to part is the strained film's, while the metal's surface energy is the unstrained one. The contact angle, the cap on the work of adhesion and any interface energy therefore mix the two, and may be biased where the strain changes the film's area by over 5%, as it does in this cell. The size of that bias wasn't calculated.", "work_of_adhesion_J_per_m2": 2.44, "work_to_part_J_per_m2": 2.44, "work_to_part_before_sides_relax_J_per_m2": 3.9, "work_to_part_by_PET_MAD_J_per_m2": 1.86, "given_back_as_sides_relax_J_per_m2": {"film": 0.36, "ceramic": 1.1}, "contact_angle_degrees": 81, "metal_surface_energy_J_per_m2": 2.1, "ceramic_surface_energy_mean_of_both_faces_J_per_m2": 3.14, "first_layer_above_highest_ceramic_atom_angstrom": 1.66, "first_layer_to_nearest_ceramic_atom": {"Pt–Si": {"least_angstrom": 2.26, "mean_angstrom": 2.63, "film_atoms": 7, "film_atoms_near_the_least": 4, "near_means_within_angstrom": 0.35}, "Pt–N": {"least_angstrom": 2.05, "mean_angstrom": 2.35, "film_atoms": 7, "film_atoms_near_the_least": 5, "near_means_within_angstrom": 0.35}}, "in_the_top_angstrom_of_a_cell_of_the_bare_face": "4 N and 3 Si", "area_angstrom2": 50.0, "film_principal_strains": [0.0341, 0.0341], "angle_as_laid_between_film_shortest_in_plane_bond_and_face_shortest_repeat_degrees": 19.1, "k_mesh": [4, 4, 1], "electron_barrier_with_HSE06_edges_eV": 4.17, "ceramic_HSE06_gap_on_its_mesh_eV": 5.77, "barrier_range_over_the_middle_atoms_eV": 0.68, "barrier_definition": "The bulk's HSE06 conduction edge, lined up on the electrostatic potential at the slab's middle atoms, less the slab's r²SCAN+rVV10 Fermi level. The range is the span of those atoms' line-ups. That span is between single sites of a thin, relaxed slab, and isn't the mean's error. In 173 test designs the innermost atoms alone moved the mean by at most about 0.25 eV.", "bulk_HSE06_and_r2SCAN_edges_seconds_on_16_CPUs": 40, "structure_relaxed_by_PET_MAD": {"cell_angstrom": [[7.595, 0.0, 0.0], [-3.798, 6.578, 0.0], [0.0, 0.0, 27.474]], "elements": ["Si", "Si", "Si", "N", "N", "N", "N", "Si", "Si", "Si", "N", "N", "N", "N", "Si", "Si", "Si", "N", "N", "N", "N", "Si", "Si", "Si", "N", "N", "N", "N", "Si", "Si", "Si", "N", "N", "N", "N", "Si", "Si", "Si", "N", "N", "N", "N", "Pt", "Pt", "Pt", "Pt", "Pt", "Pt", "Pt", "Pt", "Pt", "Pt", "Pt", "Pt", "Pt", "Pt", "Pt", "Pt", "Pt", "Pt", "Pt", "Pt", "Pt", "Pt", "Pt", "Pt", "Pt", "Pt", "Pt", "Pt"], "positions_angstrom": [[-2.221, 4.94, 6.086], [-0.219, 2.885, 6.134], [3.218, 6.413, 6.392], [1.299, 0.071, 6.286], [6.45, 1.471, 6.015], [3.501, 4.756, 5.941], [-0.791, 4.268, 5.5], [5.332, 1.457, 7.413], [3.554, 3.791, 7.425], [2.172, 1.129, 7.339], [1.731, 6.329, 7.454], [-2.39, 4.229, 7.655], [1.021, 2.484, 7.339], [3.681, 2.038, 7.194], [-1.591, 5.059, 8.875], [0.212, 2.671, 8.875], [1.379, 5.426, 8.875], [2.391, 0.204, 8.875], [6.223, 1.969, 8.875], [2.779, 4.405, 8.875], [0.0, 4.385, 8.875], [5.395, 1.489, 10.315], [3.617, 3.926, 10.326], [2.449, 1.192, 10.329], [1.404, 6.343, 10.343], [-2.401, 4.636, 10.359], [1.024, 2.177, 10.311], [3.829, 2.213, 10.28], [-1.515, 5.128, 11.733], [0.203, 2.653, 11.789], [1.396, 5.398, 11.818], [2.491, 0.26, 11.749], [6.218, 1.975, 11.739], [2.786, 4.352, 11.796], [0.009, 4.36, 11.876], [5.529, 1.465, 13.228], [3.671, 4.147, 13.278], [1.733, 0.535, 13.296], [1.38, 6.405, 13.178], [-2.56, 5.241, 13.133], [0.875, 2.002, 13.21], [4.137, 2.46, 13.514], [3.033, 4.383, 15.427], [5.705, 5.495, 15.184], [3.328, 7.157, 15.369], [5.484, 2.783, 15.231], [8.449, 5.85, 15.104], [10.649, 1.406, 15.093], [8.293, 2.997, 15.087], [3.578, 2.753, 17.538], [6.284, 3.654, 17.509], [4.09, 5.594, 17.573], [1.823, 7.43, 17.551], [8.839, 4.539, 17.446], [6.789, 6.466, 17.394], [8.48, 1.746, 17.513], [4.07, 1.172, 19.707], [6.782, 2.111, 19.707], [4.612, 3.991, 19.707], [2.442, 5.87, 19.707], [9.495, 3.051, 19.707], [7.325, 4.93, 19.707], [5.155, 6.81, 19.707], [2.985, 4.304, 21.974], [5.697, 5.244, 21.974], [3.527, 7.123, 21.974], [5.155, 2.425, 21.974], [8.41, 6.183, 21.974], [10.037, 1.485, 21.974], [7.867, 3.364, 21.974]]}, "structure_relaxed_by_DFT": {"cell_angstrom": [[7.595, 0.0, 0.0], [-3.798, 6.578, 0.0], [0.0, 0.0, 27.474]], "elements": ["Si", "Si", "Si", "N", "N", "N", "N", "Si", "Si", "Si", "N", "N", "N", "N", "Si", "Si", "Si", "N", "N", "N", "N", "Si", "Si", "Si", "N", "N", "N", "N", "Si", "Si", "Si", "N", "N", "N", "N", "Si", "Si", "Si", "N", "N", "N", "N", "Pt", "Pt", "Pt", "Pt", "Pt", "Pt", "Pt", "Pt", "Pt", "Pt", "Pt", "Pt", "Pt", "Pt", "Pt", "Pt", "Pt", "Pt", "Pt", "Pt", "Pt", "Pt", "Pt", "Pt", "Pt", "Pt", "Pt", "Pt"], "positions_angstrom": [[-2.221, 4.94, 6.086], [-0.219, 2.885, 6.134], [3.218, 6.413, 6.392], [1.299, 0.071, 6.286], [6.45, 1.471, 6.015], [3.501, 4.756, 5.941], [-0.791, 4.268, 5.5], [5.332, 1.457, 7.413], [3.554, 3.791, 7.425], [2.172, 1.129, 7.339], [1.731, 6.329, 7.454], [-2.39, 4.229, 7.655], [1.021, 2.484, 7.339], [3.681, 2.038, 7.194], [-1.591, 5.059, 8.875], [0.212, 2.671, 8.875], [1.379, 5.426, 8.875], [2.391, 0.204, 8.875], [6.223, 1.969, 8.875], [2.779, 4.405, 8.875], [0.0, 4.385, 8.875], [5.393, 1.487, 10.313], [3.612, 3.922, 10.32], [2.451, 1.192, 10.325], [1.398, 6.342, 10.34], [-2.408, 4.633, 10.358], [1.027, 2.176, 10.312], [3.83, 2.211, 10.279], [-1.522, 5.12, 11.73], [0.202, 2.651, 11.784], [1.383, 5.391, 11.812], [2.496, 0.251, 11.742], [6.226, 1.965, 11.732], [2.77, 4.342, 11.791], [0.002, 4.354, 11.871], [5.562, 1.449, 13.232], [3.658, 4.127, 13.271], [1.75, 0.538, 13.289], [1.357, 6.402, 13.167], [-2.576, 5.223, 13.111], [0.867, 1.991, 13.211], [4.164, 2.45, 13.514], [3.01, 4.388, 15.417], [5.659, 5.563, 15.125], [3.266, 7.185, 15.298], [5.509, 2.852, 15.193], [8.427, 5.854, 15.075], [10.68, 1.444, 15.072], [8.296, 3.029, 15.051], [3.595, 2.734, 17.484], [6.27, 3.678, 17.472], [4.098, 5.61, 17.502], [1.831, 7.417, 17.481], [8.824, 4.53, 17.4], [6.779, 6.495, 17.342], [8.484, 1.757, 17.442], [4.075, 1.167, 19.621], [6.788, 2.106, 19.621], [4.618, 3.986, 19.621], [2.448, 5.865, 19.621], [9.5, 3.046, 19.621], [7.33, 4.925, 19.621], [5.16, 6.805, 19.621], [2.99, 4.299, 21.888], [5.703, 5.239, 21.888], [3.533, 7.118, 21.888], [5.16, 2.42, 21.888], [8.415, 6.178, 21.888], [10.043, 1.48, 21.888], [7.873, 3.359, 21.888]]}, "notes_on_the_results": {"warnings": ["Relaxed from where they part, the two sides would give 2.54 J/m². The work to part is less, since a side lies lower when it's relaxed as it was first made."]}, "run_times": ["search of a film's placings with PET-MAD (70 atoms): 75 s on 16 vCPUs (AMD EPYC).", "r²SCAN+rVV10 relaxation of a slab, 5 runs (28 to 70 atoms): 29 to 229 s each on 16 vCPUs (AMD EPYC, Intel Xeon).", "r²SCAN+rVV10 levels of a slab (70 atoms): 48 s on 16 vCPUs (AMD EPYC)."]}